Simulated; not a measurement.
{"formula": "W6MoCr", "space_group": "P4/mmm", "property": "plasma frequency and Fermi velocity", "method": {"name": "r²SCAN", "program": "The DFT code and BoltzTraP2 26.3.1", "known_error": "In our tests on 28 metals, its plasma frequencies missed the measured ones by 13% in the median and were mostly too high, most of all in the magnets Fe and FeSn, at 1.7 and 2.6 times the measured."}, "notes": ["BoltzTraP2 interpolated the bands from 7200 irreducible k-points. The sums over the Fermi surface are at 300 K, without spin–orbit coupling. The plasma frequency is Drude's, unscreened. All electrons are taken to have one mean free path λ, which isn't calculated. Correlations that make electrons heavier are left out.", "The remaining notes are on the crystal's structure and ground state.", "r²SCAN puts the magnetic metals Cr, Fe and Co too low in energy beside many of their compounds, so one that has been made can seem unstable, most of all where that element is among its competing phases."], "structure": {"cell": {"a": 4.43, "c": 6.269}, "sites": [["W", "1a", 0, 0, 0], ["W", "1d", 0.5, 0.5, 0.5], ["W", "4i", 0, 0.5, 0.2462], ["Mo", "1b", 0, 0, 0.5], ["Cr", "1c", 0.5, 0.5, 0]], "relaxed_in": "r²SCAN", "starting_structure": "a calculated one from the Open Quantum Materials Database"}, "values": {"plasma_frequency_eV": 5.92, "rms_fermi_velocity_1e5_m_per_s": 6.52, "resistivity_times_mean_free_path_1e-16_ohm_m2": 9.77, "lowest_plasma_frequency_eV": 5.9, "highest_plasma_frequency_eV": 5.95, "resistivity_times_mean_free_path_along_best_axis_1e-16_ohm_m2": 9.52, "resistivity_times_mean_free_path_along_worst_axis_1e-16_ohm_m2": 9.89}, "ground_state": {"method": "r²SCAN", "program": "dft", "energy_above_hull_meV_per_atom": 73, "magnetic_order": "none"}, "notes_on_the_results": {"notes": ["The plasma frequency is 5.90 eV in the ab plane and 5.95 along c, with a root mean square of 5.92. On their own k-mesh, these sums have 0.48 states per eV and atom at the Fermi level.", "The resistivity times λ is 9.89 × 10⁻¹⁶ Ω m² in the ab plane and 9.52 along c, with a harmonic mean of 9.77."]}, "run_times": {"this_property": ["r²SCAN single point with band energies, 2 runs (8 atoms, 392 k-points): 12 s (bands at 168 k-points) and 13 s (bands at 72 k-points) on 4 vCPUs (AMD EPYC).", "r²SCAN single point with band energies, 15 runs (8 atoms, 392 k-points): from 10 s (bands at 320 k-points) to 21 s (bands at 1,320 k-points) on 16 vCPUs (AMD EPYC), summing to 3.6 min.", "BoltzTraP2, band interpolation and Boltzmann transport, 5 runs (8 atoms): from 12 s (9 bands, 72 irreducible k-points) to 95 s (10 bands, 2,640 irreducible k-points) on 4 vCPUs (AMD EPYC), summing to 2.8 min.", "BoltzTraP2, band interpolation and Boltzmann transport (8 atoms, 10 bands, 7,200 irreducible k-points): 4.0 min on 32 vCPUs (AMD EPYC).", "Together these used 3.3 vCPU-hours."]}}